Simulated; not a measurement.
{"formula": "K3Mg2CdH9", "space_group": "P-3m1", "property": "band gap", "method": {"name": "HSE06, without phonons or spin–orbit coupling, but for the values that name the coupling", "program": "dft", "known_error": "In our tests on 150 semiconductors to which it gave 1 to 4 eV, HSE06 missed the measured gap by 0.3 eV on average, and was up to about 1 eV too narrow in ionic ones."}, "structure": {"cell": {"a": 5.697, "c": 6.979}, "sites": [["K", "1a", 0, 0, 0], ["K", "2d", "1/3", "2/3", 0.3363], ["Mg", "2d", "1/3", "2/3", 0.8386], ["Cd", "1b", 0, 0, 0.5], ["H", "3e", 0.5, 0, 0], ["H", "6i", 0.169, 0.831, 0.6704]], "relaxed_in": "r²SCAN", "starting_structure": "a calculated one from the Alexandria database"}, "values": {"band_gap_eV": 2.08, "gap_type": "indirect", "valence_top_at": "L", "conduction_bottom_at": "A", "least_direct_gap_eV": 2.91, "least_direct_gap_at": "A", "band_gap_with_spin_orbit_eV": 2.08}, "ground_state": {"method": "r²SCAN", "program": "dft", "energy_above_hull_meV_per_atom": 28, "band_gap_eV": 1.63, "magnetic_order": "none"}, "notes_on_the_results": {"notes": ["Spin–orbit coupling doesn't change the gap in r²SCAN on this structure, and so is taken not to change HSE06's."]}, "run_times": {"this_property": ["HSE06 single point (15 atoms, 4×4×4 k-mesh): 11 s on 16 vCPUs (Intel Xeon).", "r²SCAN+SOC single point with band energies (15 atoms, 4×4×4 k-mesh, with a search for the band edges over many further k-points): 5 s on 16 vCPUs (AMD EPYC).", "Together these used 4.3 vCPU-minutes.", "Of these, the runs added for a study of the band edges with spin–orbit coupling (methods run: r²SCAN+SOC) used 80 vCPU-seconds.", "A calculation may also rest on runs that weren't added for it."]}}